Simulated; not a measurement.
{"material": "amorphous Si₀.₇Ga₀.₃O₁.₈₅ on SiGe", "family": "amorphous insulators on silicon, germanium and other cubic channels", "design": {"channel": "SiGe", "host": "Si", "guest": "Ga", "share": 0.3, "nitrogen": 0}, "what": "one cell of amorphous Si₀.₇Ga₀.₃O₁.₈₅", "formula": "Ga12O74Si28", "method": "Quenched from the melt with the learned potential PET-MAD, which also gave the vibrations, and relaxed with its cell in r²SCAN (our DFT code). The gap with vibrations is from one snapshot, so its difference from the gap at rest is noisy. A gap is at Γ. It passes over one filled level for every 20 anions, and up to as many empty ones that are spread over fewer than ten atoms. The optical permittivity is from r²SCAN in VASP.", "check_against_measurements": {"summary": "This method failed its check, against internal photoemission from one group on 12 channels and photoemission from seven groups on silicon. Between channels, a change in the insulator's conduction edge over the channel's valence edge was 0.68 eV off (root mean square), where 0.5 was allowed and predicting no change gives 0.70. A change of insulator was 0.69 eV off for electrons, against 0.64, and 0.87 for holes, against 0.92. Without silica, both were about twice as far off as predicting no change. Against internal photoemission, the conduction edges of insulators other than silica lay 0.5 eV too low on silicon, on average, and 0.5 eV too high on germanium. Barriers for holes were 0.7 eV too high on average, and Al₂O₃'s and HfO₂'s on silicon 0.9 to 2.3 eV too high. Nine of the alloy channels weren't compared, SiGe among them. The channel's gap, which the barrier for electrons subtracts, is unchecked, as are the density, the permittivity and the bonds.", "properties": {}}, "caveats": ["By our own rule, a cell is partly crystallised if its cations' strongest Bragg peak is over half a perfect crystal's. Glassy ones have 0.15 to 0.4 of it, and some lie between.", "The hybrid's gaps of these glasses can miss those of real films by about 2 eV either way. Silica's is 9.9 eV against a measured 8.9 (Afanas'ev and Stesmans, 2000)."], "quench_ps": 14.1, "partly_crystallised": false, "density_g_cm3": 2.865, "optical_permittivity_zz": 2.361, "gap_ev": {"r2scan": 4.3, "hse06": 5.49, "dielectric_dependent_pbe0": 8.087, "dielectric_dependent_pbe0_with_vibrations": 7.783}, "cations": {"Ga": {"anions_around": 4.167, "median_bond_angstrom": 1.854}, "Si": {"anions_around": 4.0, "median_bond_angstrom": 1.619}}, "largest_force_left_ev_angstrom": 0.013, "structure_from_learned_potential": {"lattice_angstrom": [[11.769, 0.0, 0.0], [0.0, 11.769, 0.0], [0.0, 0.0, 11.769]], "sites_fractional": [["O", 0.6363, 0.8922, 0.6091], ["O", 0.7352, 0.0609, 0.5089], ["O", 0.3347, 0.4302, 0.8142], ["Si", 0.72, 0.9229, 0.5048], ["Ga", 0.088, 0.0856, 0.8851], ["O", 0.6382, 0.4974, 0.6506], ["O", 0.527, 0.2165, 0.1704], ["Si", 0.0592, 0.6347, 0.9091], ["Si", 0.1711, 0.8557, 0.8867], ["O", 0.0299, 0.5665, 0.2623], ["Ga", 0.901, 0.3659, 0.0568], ["O", 0.0603, 0.7707, 0.9063], ["O", 0.7673, 0.5357, 0.869], ["Ga", 0.168, 0.5741, 0.3169], ["Si", 0.9968, 0.2183, 0.213], ["Ga", 0.161, 0.4377, 0.5123], ["Si", 0.8426, 0.0055, 0.8049], ["O", 0.0286, 0.7512, 0.5976], ["Si", 0.6613, 0.4873, 0.3621], ["O", 0.3436, 0.5342, 0.0134], ["O", 0.637, 0.3818, 0.2765], ["O", 0.4561, 0.833, 0.7231], ["Si", 0.5265, 0.3497, 0.2025], ["Si", 0.1575, 0.3057, 0.0503], ["O", 0.8601, 0.4857, 0.1394], ["O", 0.6616, 0.0865, 0.0449], ["O", 0.2287, 0.0219, 0.5549], ["Ga", 0.7606, 0.7921, 0.8381], ["O", 0.7662, 0.4599, 0.4441], ["Si", 0.3609, 0.3982, 0.6829], ["O", 0.5069, 0.9972, 0.2024], ["O", 0.0186, 0.3883, 0.5014], ["O", 0.5067, 0.6401, 0.1174], ["O", 0.1832, 0.5931, 0.8648], ["O", 0.4196, 0.5088, 0.6245], ["Si", 0.2871, 0.3288, 0.2786], ["Si", 0.2198, 0.0919, 0.2522], ["O", 0.5503, 0.5076, 0.4423], ["O", 0.2932, 0.6194, 0.2512], ["O", 0.4001, 0.9303, 0.4383], ["O", 0.5322, 0.567, 0.9038], ["O", 0.4508, 0.2929, 0.6806], ["O", 0.9584, 0.2454, 0.3395], ["Si", 0.8799, 0.4734, 0.8238], ["O", 0.0682, 0.1689, 0.5222], ["O", 0.5256, 0.4221, 0.0859], ["O", 0.9303, 0.0521, 0.8944], ["O", 0.8536, 0.2481, 0.5368], ["O", 0.8407, 0.8568, 0.5242], ["O", 0.8215, 0.7562, 0.9682], ["Si", 0.6049, 0.6937, 0.2086], ["Si", 0.7671, 0.1581, 0.5973], ["O", 0.2901, 0.787, 0.9061], ["O", 0.613, 0.3406, 0.8314], ["Si", 0.5992, 0.1018, 0.1722], ["O", 0.2512, 0.6853, 0.6505], ["O", 0.6678, 0.2526, 0.63], ["O", 0.6844, 0.7813, 0.143], ["O", 0.5431, 0.6893, 0.5703], ["Ga", 0.3121, 0.7896, 0.7495], ["Si", 0.569, 0.2524, 0.7391], ["O", 0.2571, 0.3198, 0.1441], ["Ga", 0.7645, 0.4095, 0.5888], ["O", 0.2115, 0.4179, 0.3543], ["O", 0.8593, 0.9254, 0.1173], ["O", 0.3441, 0.857, 0.1302], ["O", 0.0316, 0.5904, 0.0373], ["O", 0.0907, 0.1206, 0.2099], ["O", 0.1512, 0.596, 0.4778], ["O", 0.2045, 0.8131, 0.4691], ["O", 0.2118, 0.9828, 0.3323], ["O", 0.7101, 0.0939, 0.2487], ["Si", 0.9802, 0.2615, 0.4765], ["Si", 0.536, 0.5529, 0.5706], ["Si", 0.9539, 0.5883, 0.1523], ["Si", 0.3954, 0.9782, 0.1027], ["O", 0.13, 0.1935, 0.9865], ["O", 0.866, 0.4206, 0.6984], ["Ga", 0.5164, 0.9028, 0.3463], ["Si", 0.1593, 0.7157, 0.5568], ["O", 0.248, 0.3695, 0.6135], ["Ga", 0.5876, 0.0398, 0.9099], ["O", 0.5045, 0.76, 0.2801], ["Ga", 0.6328, 0.4932, 0.8164], ["O", 0.7213, 0.9551, 0.8601], ["O", 0.914, 0.3675, 0.9086], ["O", 0.8156, 0.1008, 0.7107], ["Ga", 0.3734, 0.7227, 0.1863], ["Si", 0.5686, 0.7866, 0.6662], ["O", 0.169, 0.4066, 0.9627], ["Si", 0.2607, 0.4929, 0.9105], ["O", 0.0112, 0.9778, 0.599], ["O", 0.304, 0.072, 0.1449], ["O", 0.183, 0.8858, 0.7506], ["O", 0.6716, 0.6003, 0.281], ["O", 0.9727, 0.5758, 0.8205], ["O", 0.8925, 0.7099, 0.1711], ["O", 0.8788, 0.877, 0.743], ["Si", 0.2637, 0.9373, 0.4525], ["O", 0.6621, 0.8916, 0.3862], ["O", 0.4577, 0.9994, 0.9842], ["O", 0.119, 0.123, 0.7377], ["Si", 0.9465, 0.8603, 0.6133], ["Si", 0.48, 0.5357, 0.023], ["Ga", 0.8059, 0.0644, 0.1254], ["O", 0.044, 0.3309, 0.1383], ["O", 0.1524, 0.9681, 0.9598], ["O", 0.5638, 0.1256, 0.7873], ["Si", 0.8171, 0.7972, 0.0981], ["O", 0.266, 0.2008, 0.3258], ["O", 0.6567, 0.7256, 0.7545], ["O", 0.8879, 0.2002, 0.126], ["O", 0.4172, 0.3702, 0.2827], ["Si", 0.1128, 0.0715, 0.6132]]}, "structure_after_r2scan": {"lattice_angstrom": [[11.85, 0.12, 0.165], [0.12, 11.924, -0.048], [0.165, -0.048, 11.519]], "sites_fractional": [["O", 0.6266, 0.8957, 0.6097], ["O", 0.7359, 0.061, 0.516], ["O", 0.339, 0.4261, 0.8162], ["Si", 0.7171, 0.9258, 0.5078], ["Ga", 0.0747, 0.0844, 0.8961], ["O", 0.6427, 0.5004, 0.6528], ["O", 0.5356, 0.2137, 0.1727], ["Si", 0.0565, 0.626, 0.9034], ["Si", 0.1511, 0.8524, 0.89], ["O", 0.0264, 0.5682, 0.2637], ["Ga", 0.9066, 0.3608, 0.0594], ["O", 0.0488, 0.7601, 0.8957], ["O", 0.7707, 0.5216, 0.8788], ["Ga", 0.1638, 0.5766, 0.314], ["Si", 0.0015, 0.2148, 0.2107], ["Ga", 0.1597, 0.4436, 0.5117], ["Si", 0.8368, 0.0133, 0.8107], ["O", 0.0281, 0.758, 0.5977], ["Si", 0.6637, 0.4839, 0.359], ["O", 0.3424, 0.5329, 0.0168], ["O", 0.6368, 0.3795, 0.2745], ["O", 0.451, 0.8281, 0.7302], ["Si", 0.5274, 0.3455, 0.2035], ["Si", 0.1637, 0.3021, 0.0481], ["O", 0.8622, 0.4801, 0.1437], ["O", 0.6654, 0.0922, 0.031], ["O", 0.2281, 0.0203, 0.5633], ["Ga", 0.7584, 0.8011, 0.8355], ["O", 0.7692, 0.455, 0.4382], ["Si", 0.3653, 0.4048, 0.6795], ["O", 0.5198, 0.9996, 0.2004], ["O", 0.0215, 0.3884, 0.5061], ["O", 0.5042, 0.6354, 0.1227], ["O", 0.1852, 0.5896, 0.8649], ["O", 0.4242, 0.518, 0.6323], ["Si", 0.2867, 0.3278, 0.2776], ["Si", 0.2216, 0.0935, 0.2555], ["O", 0.5539, 0.5067, 0.4445], ["O", 0.2871, 0.6291, 0.2517], ["O", 0.4009, 0.9323, 0.4368], ["O", 0.5335, 0.5659, 0.9056], ["O", 0.4553, 0.2998, 0.6683], ["O", 0.9656, 0.2468, 0.34], ["Si", 0.8834, 0.4626, 0.8242], ["O", 0.0754, 0.1724, 0.5244], ["O", 0.5224, 0.4186, 0.0861], ["O", 0.9041, 0.0619, 0.9194], ["O", 0.8595, 0.2451, 0.5357], ["O", 0.836, 0.8583, 0.5306], ["O", 0.8166, 0.7513, 0.962], ["Si", 0.6033, 0.689, 0.2096], ["Si", 0.7718, 0.1608, 0.5984], ["O", 0.2723, 0.7913, 0.9149], ["O", 0.6067, 0.3399, 0.8319], ["Si", 0.6136, 0.1022, 0.1674], ["O", 0.2478, 0.6907, 0.6542], ["O", 0.6721, 0.2573, 0.6266], ["O", 0.6789, 0.7766, 0.1412], ["O", 0.548, 0.6909, 0.57], ["Ga", 0.3052, 0.7938, 0.7557], ["Si", 0.5677, 0.2568, 0.7332], ["O", 0.264, 0.3144, 0.1396], ["Ga", 0.7652, 0.4076, 0.5858], ["O", 0.2092, 0.4221, 0.3492], ["O", 0.8511, 0.9182, 0.1125], ["O", 0.3602, 0.8612, 0.1364], ["O", 0.0275, 0.5853, 0.0348], ["O", 0.0956, 0.117, 0.2061], ["O", 0.1495, 0.6005, 0.4791], ["O", 0.2085, 0.8152, 0.4694], ["O", 0.2118, 0.987, 0.3374], ["O", 0.7284, 0.0918, 0.2318], ["Si", 0.9869, 0.2632, 0.4784], ["Si", 0.5408, 0.5565, 0.5743], ["Si", 0.9494, 0.5846, 0.1533], ["Si", 0.4071, 0.9811, 0.107], ["O", 0.1421, 0.1907, 0.9805], ["O", 0.8635, 0.4114, 0.6973], ["Ga", 0.5214, 0.9041, 0.3446], ["Si", 0.1597, 0.7201, 0.5576], ["O", 0.2549, 0.3812, 0.6081], ["Ga", 0.5833, 0.0475, 0.9023], ["O", 0.506, 0.758, 0.2884], ["Ga", 0.6379, 0.4884, 0.8211], ["O", 0.7148, 0.9585, 0.8535], ["O", 0.9227, 0.3583, 0.9075], ["O", 0.8197, 0.1101, 0.7169], ["Ga", 0.3756, 0.727, 0.194], ["Si", 0.566, 0.788, 0.6683], ["O", 0.1712, 0.405, 0.9634], ["Si", 0.2623, 0.491, 0.9132], ["O", 0.0085, 0.9805, 0.5808], ["O", 0.3125, 0.0731, 0.1495], ["O", 0.1744, 0.8901, 0.7548], ["O", 0.6726, 0.5957, 0.2777], ["O", 0.9771, 0.5606, 0.8144], ["O", 0.8842, 0.7042, 0.1696], ["O", 0.8859, 0.891, 0.7476], ["Si", 0.2655, 0.9381, 0.4555], ["O", 0.6654, 0.8975, 0.3848], ["O", 0.4596, 0.001, 0.9804], ["O", 0.0906, 0.1145, 0.7433], ["Si", 0.9462, 0.8672, 0.6109], ["Si", 0.4779, 0.5329, 0.0261], ["Ga", 0.8198, 0.0632, 0.0904], ["O", 0.0507, 0.3269, 0.139], ["O", 0.113, 0.9582, 0.9696], ["O", 0.5608, 0.1299, 0.7767], ["Si", 0.8119, 0.7924, 0.0956], ["O", 0.2592, 0.2044, 0.3291], ["O", 0.6585, 0.7318, 0.7541], ["O", 0.8969, 0.2002, 0.1207], ["O", 0.4161, 0.3642, 0.2864], ["Si", 0.1065, 0.0697, 0.6129]]}, "run_times": ["r²SCAN and HSE06 on the channel's crystal in our DFT code (8 atoms): 40 s on 16 vCPUs (AMD EPYC).", "melt, quench and vibrations of the glass with PET-MAD, 6 runs (114 atoms): 1,283 to 2,801 s each on 4 vCPUs (AMD EPYC, Intel Xeon).", "r²SCAN relaxation of the glass in our DFT code, 6 runs (114 atoms): 145 to 784 s each on 16 vCPUs (AMD EPYC, Intel Xeon).", "levels of the glass in our DFT code, once with HSE06 and twice with dielectric-dependent PBE0, 6 runs (114 atoms): 273 to 791 s each on 16 vCPUs (AMD EPYC, Intel Xeon).", "melt and quench of the insulator on the channel with PET-MAD, 10 runs (238 atoms): 671 to 2,438 s each on 16 vCPUs (AMD EPYC, Intel Xeon).", "r²SCAN relaxation of the stack in our DFT code, 10 runs (238 atoms): 186 to 750 s each on 16 vCPUs (AMD EPYC, Intel Xeon)."]}